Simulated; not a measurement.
{"formula": "BaPt2O4", "space_group": "I4_1/a", "property": "relaxed structure and formation energy", "method": {"name": "r²SCAN", "program": "our DFT code", "known_error": "On oxides and halides in our tests, it missed measured formation enthalpies by 0.07 eV per atom and volumes by 1% on average. Its competing phases and elements may have used any of our builds. Put on one zero, their energies agreed within 0.13 meV per atom in nine of ten, but about one magnetic run in fifty ended in another state."}, "notes": ["A learned potential took the relaxation's first steps, and DFT finished it. No distortion of lower symmetry was looked for, except any that an order of spins or orbitals brings, so the crystal may be unstable against one.", "The values with spin–orbit coupling rest on a further run, with no atom moved. All the others leave it out. In our tests on six compounds, our DFT code and VASP differed by 0.01 eV per atom on average in the coupling's effect on the formation energy.", "The hull is built from a list of measured and predicted phases of these elements, in the same method. Most of those were relaxed by a learned potential and then loosely by DFT, which in a few left the potential's cell as it was.", "In our tests the cohesive energies of 22 transition metals missed by 0.4 eV per atom on average, and a compound carries its elements' errors in proportion.", "The states at the Fermi level are averaged over about 0.1 eV.", "The formation energy is relative to bcc Ba, fcc Pt and O₂ molecules."], "caution": "Some of these results are doubtful; see the notes after them.", "structure": {"origin_choice": 2, "cell": {"a": 6.309, "c": 10.385}, "sites": [["Ba", "4a", 0, 0.25, 0.125], ["Pt", "8d", 0, 0, 0.5], ["O", "16f", 0.1549, 0.0111, 0.3355]], "relaxed_in": "r²SCAN", "before_relaxation": {"source": "a calculated one from the Alexandria database", "space_group": "I4_1/a", "origin_choice": 2, "cell": {"a": 6.399, "c": 10.508}, "sites": [["Ba", "4a", 0, 0.25, 0.125], ["Pt", "8d", 0, 0, 0.5], ["O", "16f", 0.1561, 0.0112, 0.3356]]}}, "values": {"formation_energy_eV_per_atom": -1.384, "energy_above_hull_meV_per_atom": 37, "cohesive_energy_eV_per_atom": 4.92, "band_gap_eV": 0.0, "states_at_fermi_level_per_eV_per_atom": 0.48, "unenhanced_sommerfeld_coefficient_mJ_per_K2_per_mol_of_atoms": 1.14, "density_g_per_cm3": 9.5, "volume_Å3_per_atom": 14.76, "magnetic_order": "none", "formation_energy_with_spin_orbit_eV_per_atom": -1.408, "band_gap_with_spin_orbit_eV": 0.0, "states_at_fermi_level_with_spin_orbit_per_eV_per_atom": 0.5, "dimensions_of_bonding": 3, "is_polar": false, "nearest_neighbours_Å": {"Pt–O": 1.96, "Ba–O": 2.68}, "neighbours": {"Ba": "8 O (4 at 2.68 and 4 at 2.83 Å)", "Pt": "4 O (2 at 1.96 and 2 at 1.97 Å) [PtO₄ square]", "O": "2 Pt at 1.96 and 1.97 Å (121° apart) and 2 Ba at 2.68 and 2.83 Å"}, "shortest_distances_of_other_pairs_Å": {"Pt–Pt": 3.15, "Ba–Pt": 3.76}, "lowest_mixture_of_other_formulas": [{"formula": "BaPtO3", "space_group": "P6_3cm", "share_of_atoms": 0.714, "formation_energy_eV_per_atom": -1.738, "structure_is_by_analogy": true}, {"formula": "Pt3O4", "space_group": "Pm-3n", "share_of_atoms": 0.25, "formation_energy_eV_per_atom": -0.575, "structure_is_from": "the Materials Project"}, {"formula": "Pt", "share_of_atoms": 0.036}], "energy_above_that_mixture_meV_per_atom": 1}, "notes_on_the_results": {"notes": ["In a separate calculation of its elastic constants at 0 K, a strain lowered the structure's energy, so it came out mechanically unstable. These values are for it undistorted.", "Through its 8 O, Ba shares edges with 4 Ba and 4 Pt, and corners with 8 Pt. Through its 4 O, Pt shares edges with 2 Ba, and corners with 4 Ba and 4 Pt (Pt–O–Pt 121°).", "The crystal lies 37 meV per atom above another structure of this formula, one from our own calculations in space group P-1. That structure has a formation energy of −1.421 eV per atom and 14.5 Å³ per atom, and is listed with 14 atoms in its primitive cell. On its own mesh of k-points, that structure's gap is zero in r²SCAN (a full calculation may find another magnetic order, and a gap that differs by about 1 eV).", "The relaxed crystal is itself among the listed phases, one built by analogy with a form of BaPd₂O₄.", "No lower state came from starting with parallel or opposed spins. The first, coarse run had moments, which died in the relaxation."]}, "run_times": {"relaxation_and_ground_state": ["The learned potential PET-MAD, first guess at the structure, which DFT may not use (14 atoms): 16 s on 4 vCPUs (Intel Xeon).", "Our DFT code, r²SCAN single point, 6 runs (14 atoms): from 8 s (5×5×5 k-mesh, light settings) to 19 s (4×4×4 k-mesh, spin-polarised) on 4 vCPUs (AMD EPYC), summing to 77 s.", "Our DFT code, r²SCAN single point, 6 runs: from 8 s (14 atoms, 5×5×5 k-mesh, spin-polarised, light settings) to 30 s (28 atoms, 64 k-points, spin-polarised, light settings) on 16 vCPUs (AMD EPYC), summing to 96 s.", "Our DFT code, r²SCAN relaxation, 2 runs (14 atoms, 200 k-points, spin-polarised, 5 steps): 18 to 21 s each on 16 vCPUs (AMD EPYC).", "Our DFT code, r²SCAN single point with band energies (14 atoms, 245 k-points, bands at 150 k-points): 13 s on 16 vCPUs (AMD EPYC).", "Our DFT code, r²SCAN single point with density of states (14 atoms, 5×5×5 k-mesh, 10×10×10 k-mesh for the density of states): 14 s on 16 vCPUs (AMD EPYC).", "Our DFT code, r²SCAN+SOC single point with density of states (14 atoms, 5×5×5 k-mesh, 10×10×10 k-mesh for the density of states): 39 s on 16 vCPUs (AMD EPYC).", "Together these used 60 vCPU-minutes."]}}